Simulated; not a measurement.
{"formula": "Cs2CeZnO4", "space_group": "I-4", "property": "Bader charges", "method": {"name": "r²SCAN, with Bader's analysis of the density", "program": "our DFT code", "known_error": "In our tests on over 100 crystals, our DFT code's and VASP's mean charges of an element differed by 0.01 e in the median, and by about 0.3 e at most, in perchlorates, where our DFT code's match a calculation with all the electrons."}, "notes": ["A Bader charge is not an oxidation state: in a salt it's usually smaller, and in an alloy it also counts how the atoms share the space.", "Our own script averages the atoms' charges, and gives any maximum of the density on a bond between two like atoms of a non-metal or metalloid to those atoms.", "The remaining notes are on the crystal's structure and ground state.", "The gap of an oxide of Zn, Cd, In or tetravalent Sn in r²SCAN is often half the real one."], "values": {"mean_charges_e": {"Cs": 0.83, "Ce": 2.21, "Zn": 1.28, "O": -1.29}, "mean_basin_volumes_Å3": {"Cs": 33.5, "Ce": 19.3, "Zn": 11.6, "O": 17.8}}, "structure": {"cell": {"a": 6.326, "c": 8.459}, "sites": [["Cs", "2a", 0, 0, 0], ["Cs", "2c", 0, 0.5, 0.25], ["Ce", "2b", 0, 0, 0.5], ["Zn", "2d", 0, 0.5, 0.75], ["O", "8g", 0.1176, 0.2601, 0.6294]], "relaxed_in": "r²SCAN", "starting_structure": "a calculated one from the Alexandria database"}, "ground_state": {"method": "r²SCAN", "program": "our DFT code", "energy_above_hull_meV_per_atom": 76, "magnetic_order": "none"}, "run_times": {"this_property": ["Our DFT code, r²SCAN single point with Bader charges (8 atoms, 6×6×6 k-mesh): 13 s on 4 vCPUs (AMD EPYC)."]}}